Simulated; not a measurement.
{"defect": "a dangling bond on Si, backed by two Si and one Ge", "passivant": "Cl", "place": "0.8 Å into the Si₀.₅Ge₀.₅ from interface 2, strained Si₀.₅Ge₀.₅(001) under SiO₂", "stack": "SiO₂ on strained Si₀.₅Ge₀.₅(001)", "series": ["one dangling bond's passivants (at H110, a dangling bond on Si, backed by two Si and one Ge) in a stack of SiO₂ on strained Si₀.₅Ge₀.₅(001), by the passivant", "Cl on the dangling bonds in a stack of SiO₂ on strained Si₀.₅Ge₀.₅(001)", "Cl, at the dangling bond that H110 leaves in a stack of SiO₂ on Si(001) (model 3), and in stacks of the same bonding, by the channel's share of Ge"], "model": "The clean cell has 208 atoms and is 10.9 × 10.9 Å in the plane. It repeats 18 Å of Si₀.₅Ge₀.₅ and 12 Å of amorphous SiO₂, with no vacuum. In the plane the Si₀.₅Ge₀.₅ has r²SCAN's lattice constant of Si (a = 5.444 Å). The alloy is ordered, but its atoms that bond to the film's anions are all Si, and so are those that bear H. Its band edges are those of a 16-atom cell, which in r²SCAN lay within 0.06 eV (about 10% of the gap) of the mean of six random 64-atom ones. The film is one small, fully bonded network of about 2.2 g/cm³, which stands in for the glass. The channel's atoms with one, two and three bonds to O number 2, 5 and 2 at interface 1, and 2, 5 and 0 at interface 2. The cell has the bonds of a model of SiO₂ on Si(001). That is one of 48 networks that were annealed by switching bonds under a model of springs, with six H atoms on chosen sorts of site. The learned potential PET-MAD relaxed the lowest, and r²SCAN chose among eight for a low energy, a clean gap, a small field in the channel and a usual density. The cell was aged until 47 anneals and pushes with PET-MAD proposed nothing that r²SCAN put 0.01 eV lower. r²SCAN then relaxed its atoms and its period. A real interface has many local structures, and this is only one. The disorder of so small a cell leaves a built-in field of about 0.5 V/nm in the film, in HSE06, which shifts its levels with depth.", "method": "Plane-wave PAW DFT in our DFT code, with waves that fade out about a cutoff of 510 eV and end at 561, the one k-point (¼, ¼, ¼) and 0.01 eV of Gaussian smearing. The meta-GGA r²SCAN and the screened hybrid HSE06 each relaxed all the atoms, at a fixed lattice. The learned potential PET-MAD, which knows no charge, relaxed 11 starts of the bare defect and 40 with the passivant, and proposed their forms. Rough neutral single points, and then the relaxed states' orbitals, suggested which charges could be stable with the Fermi level between about -1.6 and 2.5 eV on HSE06's scale below. No charge past ±4 was tried, nor past ±2 in a cell that differs from the clean one only by an O atom or an added H. r²SCAN relaxed the likeliest forms, and any that were built by rule, with the charge +1, 0 or −1 when bare and 0 with the passivant. In each charge that the passivated one held, it also relaxed any new form among the lowest two that another learned potential found from those forms and 32 or more distortions. For the passivated defect that search had two rounds, whose starts and forms are counted together, repeats included. The second had more and other distortions, and handed up to twice as many forms to r²SCAN. HSE06 relaxed the lowest of them, and further starts. Each charge's lowest state was then solved again with a free spin and a search for lower electronic states. A charge counts only if it stays at the defect, and its periodic images are removed by this study's own solution of Komsa and Pasquarello's model for layered dielectrics. The single points are only of the charges that HSE06 holds. So small a cell can't show a shallow level. A layer's band edges are calculated apart, in the same functional on a k-mesh, and lined up by the potential at its inner atoms. They are the bulk material's, and lack a thin layer's confinement, though a monolayer's are those of the lone sheet. A crystal's have r²SCAN's shift from spin–orbit coupling, which nothing else has, and a glass's lie in the tails of its bands. No energy has vibrations or temperature.", "known_errors": "Against 10 measured activation energies of H₂'s reaction with dangling bonds and of the H's loss, with zero-point terms, HSE06 was 0.35 eV off on average (16% of their size). That missed our marks, but beat predicting no change between like cases. The others' mean misses were: HISS 0.36 eV (17%), r²SCAN 0.39 eV (18%). At the Si and Ge of a channel, its barriers counted from H₂ in the gas were on average 0.33 eV too low (21%), and its energies to free an H atom 0.48 eV too high (18%). Some of the measured barriers count from H₂ dissolved in the oxide, which could move that first error by 0.1 eV (6%) either way. Those are all in Si, SiGe, SiC or SiO₂, and no other material's, passivant's or step's energy was checked. r²SCAN's anharmonic X–H stretches were on average 2.6% from 12 measured ones, some of them on free surfaces. That failed our check, as it did no better between like cases than predicting no change. Against 10 measured levels of dangling bonds at Si and SiC under SiO₂, HSE06 was 0.58 eV off on average (28% of the gap). That failed our check, as it did no better between like cases than predicting no change. On Si its +1/0 levels were on average 0.31 eV too low (28%), and its 0/−1 levels 0.13 eV too high (12%). On SiC those of a C adatom over a second-layer C, which may not be the measured centre, were 2.01 eV too high (62%). Against 46 measured levels of main-group defects in bulk crystals, placed in the middle of such stacks' channels, HSE06 gave a value for 43, and was 0.13 eV off on average (7% of the gap). That missed our marks, but beat predicting no change between like cases. Against 24 measured levels of transition metals placed likewise, HSE06 was 0.18 eV off on average (13% of the gap). That passed our check. Against 9 measured levels in insulators, which are less surely assigned, HSE06 gave a value for 7, and was 0.54 eV off on average (8% of the insulator's calculated gap), mostly too low. That missed our marks, but beat predicting no change between like cases. Against 36 measured valence offsets at insulators, HSE06 was 0.73 eV off on average (36% of their size), mostly too low. That missed our marks, but beat predicting no change between like cases. HSE06's isotropic hyperfine couplings were a median of 22% from 9 measured ones. That missed our marks, but beat predicting no change between like cases. This stack's HSE06 barrier for electrons from Si₀.₅Ge₀.₅ into amorphous SiO₂, as a mean over its interfaces, is 0.70 eV (23%) under one laboratory's measurement. A 4×4 k-mesh moved r²SCAN's formation energies of seven defects by up to 0.03 eV (about 1%) in a stack on Si that is 12 Å wide, and a Si vacancy's by 0.18 eV (about 5%) in one of 11 Å. The search for forms had one round unless the method says two, and it can miss a lower one, above all in a glass. After one round, a harder search put some charge over 0.1 eV lower in r²SCAN in 18 of 70 random defects, by 0.55 eV on average (19% of those formation energies) and up to 1.3. After two, a third round did so in 8 of 50 others, by 0.47 eV on average (23% of those formation energies) and up to 1.0. A state with fewer than two unpaired electrons had our DFT code's light search for lower electronic states, and its standard one lowered none of 180 such states. In 139 defects, VASP's r²SCAN levels on the same structures differed by 0.02 eV on average (0.8% of the first layer's HSE06 gap). In 73 cases drawn at random, a wider search from another seed found a passivated form over 0.1 eV lower in r²SCAN for 21, by up to 3.44 eV (74% of its binding energy). In 69 cases, VASP's r²SCAN binding energy on the same structures differed by 0.03 eV on average (0.5%).", "notes": ["The stack was built round an H atom at this site, so a larger passivant may have less room than one that was there as the insulator grew.", "In each charge the search preferred forms in which the passivant stays as a cap on that atom. One with other bonds can be lower.", "Bare: At a level outside the gap of Si₀.₅Ge₀.₅, one of the two charges would in time give its carrier to those bands. It stays at the defect here, since this thin cell's gap is wider or its own atoms hold it.", "With the passivant: No other charge was run, as no form had an orbital at the defect that could take one in that range. This cell can't show a shallow level.", "With the passivant: The defect may have further levels in its own layer's wider gap, since a charge whose orbital lies in the bands of Si₀.₅Ge₀.₅ can't be kept on it here."], "conventions": "Edges, levels and orbitals count from each functional's own valence edge of Si₀.₅Ge₀.₅, where that layer comes nearest to the bare defect. A built-in field makes that edge vary with depth, which moves any energy that changes the charge. A binding energy is what it takes to remove the passivant, and a reaction energy is negative where passivation gives energy off. An energy at an edge or at mid-gap has the Fermi level there in Si₀.₅Ge₀.₅, and each defect in its lowest held charge. Atoms keep their numbers in the clean stack, added ones follow those, and z runs across the layers. Each near atom is at its periodic image nearest the defect, so a bond may cross the cell's edge. An IAO charge is an atom's charge in our DFT code's intrinsic atomic orbitals.", "band_edges_eV": {"HSE06": {"Si₀.₅Ge₀.₅": {"valence": 0.0, "conduction": 0.74}, "amorphous SiO₂": {"valence": -4.68, "conduction": 2.8}}, "HISS": {"Si₀.₅Ge₀.₅": {"valence": 0.0, "conduction": 0.98}, "amorphous SiO₂": {"valence": -5.21, "conduction": 3.33}}, "TASK": {"Si₀.₅Ge₀.₅": {"valence": 0.0, "conduction": 0.72}, "amorphous SiO₂": {"valence": -4.43, "conduction": 4.07}}, "r²SCAN": {"Si₀.₅Ge₀.₅": {"valence": 0.0, "conduction": 0.42}, "amorphous SiO₂": {"valence": -4.05, "conduction": 2.32}}, "G₀W₀ from HSE06, in the bulk crystal, on HSE06's scale, with no like correction to the defect's levels": {"known_error": "G₀W₀'s edges aren't shown to be better than the hybrids'. It has no vertex terms or vibrations, its gap of Si is 1.41 eV, or 26% over the 1.12 measured at room temperature, and a start from r²SCAN made seven crystals' gaps 6 to 15% narrower.", "Si₀.₅Ge₀.₅": {"valence": -0.55, "conduction": 0.43}}}, "binding_energy_eV": {"against a free Cl atom": {"with both in charge 0": {"HSE06": 3.29, "HISS": 3.36, "r²SCAN": 3.45}, "at the valence edge": {"HSE06": 3.29, "HISS": 3.36, "r²SCAN": 3.45}, "at mid-gap": {"HSE06": 3.29, "HISS": 3.36, "r²SCAN": 3.44}, "at the conduction edge": {"HSE06": 2.96, "HISS": 3.09, "r²SCAN": 3.23}}}, "reaction_energy_at_mid-gap_eV": {"exchanging atoms with Cl₂ molecules": {"HSE06": -1.98, "HISS": -2.15, "r²SCAN": -2.15}, "from HCl, giving off 1/2 H₂": {"HSE06": -1.0, "HISS": -1.13, "r²SCAN": -1.18}}, "effect on the gap of Si₀.₅Ge₀.₅": {"bare, it has a deep level in the gap; with the passivant, it is neutral across the gap": ["HSE06", "HISS", "r²SCAN"]}, "lowest_held_charges_as_the_Fermi_level_rises_through_that_gap": {"bare": {"HSE06": ["0", "−1"], "HISS": ["0", "−1"], "TASK": ["0", "−1"], "r²SCAN": ["0", "−1"]}, "passivated": {"HSE06": ["0"], "HISS": ["0"], "r²SCAN": ["0"]}}, "charge_transition_levels_eV": {"bare": {"+1/0": {"HSE06": -0.44, "HISS": -0.41, "TASK": -0.66}, "0/−1": {"HSE06": 0.41, "HISS": 0.72, "TASK": 0.32, "r²SCAN": 0.2}}, "passivated": "No deep level was found."}, "agreement_of_the_functionals": {"spread_of_the_binding_energy_at_mid-gap": "0.15 eV, or 5% of HSE06's binding energy", "all_give_the_reaction_with_the_elements_one_sign": true, "all_give_one_effect_on_the_gap": true}, "bare_at_mid-gap_in_HSE06": [{"charge": "0", "net_spin_moment_mu_B": 1, "atoms": [{"atom": "Si7", "bonds_angstrom": {"Si16": 2.35, "Ge15": 2.381, "Si8": 2.4}, "bond_angles_degrees": [106.2, 108.3, 111.8], "iao_charge": 0.01, "iao_charge_in_the_clean_stack": 0.12}], "largest_move_of_a_host_atom_angstrom": {"within 5 Å": 0.1, "beyond": 0.06}, "hirshfeld_spins": {"Si7": 0.57}, "hyperfine_couplings_MHz": [{"atom": "Si7", "isotope": "Si-29", "isotropic": -310.5, "principal_values": [-448.6, -242.9, -239.9]}, {"atom": "Si23", "isotope": "Si-29", "isotropic": -38.9, "principal_values": [-44.3, -36.7, -35.7]}, {"atom": "Si8", "isotope": "Si-29", "isotropic": -22.0, "principal_values": [-33.9, -17.1, -15.1]}, {"atom": "Ge24", "isotope": "Ge-73", "isotropic": -19.0, "principal_values": [-21.0, -18.4, -17.7]}], "localised_orbitals": [{"eV": 0.74, "spin": "down", "filling": 0.0, "share_on_the_near_atoms": 0.71, "largest_shares": {"Si7": 0.38, "Si8": 0.07}}], "included_correction_for_periodic_images_eV": 0.0}], "passivated_in_HSE06": [{"charge": "0", "net_spin_moment_mu_B": 0, "atoms": [{"atom": "Cl209", "bonds_angstrom": {"Si7": 2.057}, "iao_charge": -0.24}, {"atom": "Si7", "bonds_angstrom": {"Cl209": 2.057, "Si16": 2.374, "Ge15": 2.38, "Si8": 2.399}, "bond_angles_degrees": [93.0, 105.9, 109.2, 109.9, 112.6, 124.8], "iao_charge": 0.31, "iao_charge_in_the_clean_stack": 0.12}], "new_bonds_angstrom": {"Si7–Cl209": 2.06}, "largest_move_of_a_host_atom_angstrom": {"within 5 Å": 0.23, "beyond": 0.24}, "included_correction_for_periodic_images_eV": 0.0, "near_atoms_angstrom": {"Cl209": [-0.19, 0.08, -1.01], "Si7": [0.19, -0.08, 1.01], "Si8": [1.86, 1.64, 0.96], "Ge15": [-1.77, 0.71, 2.11], "O185": [2.06, 2.12, -0.61], "Si16": [0.95, -2.06, 2.09], "O175": [-2.18, -2.32, -0.27], "O186": [-0.37, -2.53, -2.18], "Si128": [-1.93, -2.29, -1.88], "O146": [2.22, -1.73, -2.2], "O167": [-2.55, -0.93, -2.5], "O170": [-1.05, 2.53, -2.57], "O161": [-2.81, 2.5, -0.59], "Si116": [1.04, -2.56, -2.95], "Si14": [0.89, 3.32, 2.27], "Si23": [-0.5, 2.04, 3.63], "Ge24": [2.34, -0.74, 3.53], "O159": [0.0, 0.68, -4.28], "Si140": [-1.08, 1.87, -4.05]}}], "run_times": ["r²SCAN relaxation in our DFT code, 11 runs (207 to 208 atoms): 57 to 221 s each on 16 vCPUs (AMD EPYC).", "search of the defect's forms with the learned potential PET-MAD, 3 runs (207 to 208 atoms): 146 to 177 s each on 16 vCPUs (AMD EPYC, Intel Xeon).", "r²SCAN single point with a search for lower states in our DFT code, 7 runs (207 to 208 atoms): 113 to 323 s each on 16 vCPUs (AMD EPYC).", "r²SCAN rough single points on the proposed forms in our DFT code, 2 runs (207 to 208 atoms): 33 to 79 s each on 16 vCPUs (AMD EPYC).", "HSE06 relaxation in our DFT code, 2 runs (208 atoms): 292 to 456 s each on 16 vCPUs (AMD EPYC, Intel Xeon 6975P-C).", "HSE06 single point with a search for lower states in our DFT code, 3 runs (207 to 208 atoms): 31 to 39 s each on one H200.", "HSE06 relaxation in our DFT code (207 atoms): 25 s on one H200.", "HSE06 relaxation in our DFT code, 2 runs (207 atoms): 15 to 22 s each on one H100.", "HSE06 single point with a search for lower states in our DFT code (207 atoms): 37 s on one H100.", "HISS single point with a search for lower states in our DFT code, 3 runs (207 to 208 atoms): 53 to 64 s each on one H100.", "HISS single point with a search for lower states in our DFT code (207 atoms): 49 s on one H200.", "TASK single point with a search for lower states in our DFT code, 4 runs (207 to 208 atoms): 99 to 520 s each on 16 vCPUs (AMD EPYC).", "relaxations with a learned potential, and not DFT, 2 runs (208 atoms): 4 s each on one shared H100.", "HSE06 single point with a search for lower states in our DFT code (208 atoms): 713 s on 32 vCPUs (AMD EPYC).", "HISS single point with a search for lower states in our DFT code (208 atoms): 1,563 s on 32 vCPUs (Intel Xeon)."]}